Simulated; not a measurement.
{"formula": "C2H2AgClN2S2", "space_group": "P2_12_12_1", "property": "orbital make-up of the electronic states", "method": {"name": "r²SCAN+rVV10, with Löwdin's projections of the states", "program": "our DFT code", "known_error": "In our tests on 61 crystals, our DFT code and VASP agreed within 0.05 eV on a centre and 1 point on a share nine times in ten, but another choice of orbitals often changes a share by 10 to 60% of itself, and typically moves a centre by 0.1 eV, or by 0.3 for an early metal's d and 0.7 for a metal's p."}, "notes": ["Our DFT code projects the states on free atoms' orbitals, made orthogonal by Löwdin's method, and our own script averages over energy, so counts and shares are approximate.", "A shell's centre is the mean energy of the middle 80% of its filled states, over all its element's atoms, and its marks are the means around their 10% and 90% points. Its count includes its share of the bonds, so a formally empty shell has one too.", "Energies are from the valence-band top, and states are counted down to −12 eV. A shell may have gaps between its marks, so its centre is a mean and needn't be a level. Weight in a distant band can pull a mark far out, and the centre too.", "The shares of the highest filled and the lowest empty state are means over any states that are degenerate with them. Those within 0.3 eV can differ, since a flatter band nearby can outweigh that state.", "The rest of the states lies in shells that aren't named, such as most elements' outer s, or in no orbital, as between the atoms. Most metals' empty p shells aren't projected on, so their neighbours' counts and shares take in part of that weight.", "The remaining notes are on the crystal's structure and ground state.", "r²SCAN+rVV10 puts Cu's and Ag's filled d levels too high, so such a compound's gap is typically 0.6 to 1.1 eV too narrow, and can close."], "caution": "Some of these results are doubtful; see the notes after them.", "values": {"filled_shells": {"Ag 4d": {"electrons_per_atom": 9.9, "centre_eV": -2.35, "lower_mark_eV": -3.7, "upper_mark_eV": -0.6}, "C 2p": {"electrons_per_atom": 2.4, "centre_eV": -5.96, "lower_mark_eV": -10.5, "upper_mark_eV": -2.6}, "N 2p": {"electrons_per_atom": 3.3, "centre_eV": -6.23, "lower_mark_eV": -11.4, "upper_mark_eV": -2.0}, "H 1s": {"electrons_per_atom": 0.6, "centre_eV": -8.32, "lower_mark_eV": -11.2, "upper_mark_eV": -5.0}, "S 3p": {"electrons_per_atom": 4.0, "centre_eV": -3.59, "lower_mark_eV": -7.4, "upper_mark_eV": -0.4}, "Cl 3p": {"electrons_per_atom": 5.7, "centre_eV": -2.13, "lower_mark_eV": -3.5, "upper_mark_eV": -0.5}}, "shares_within_0.3_eV_of_the_valence_band_top_percent": {"S 3p": 35, "Ag 4d": 32, "Cl 3p": 24, "N 2p": 5, "C 2p": 2, "the rest": 3}, "shares_within_0.3_eV_of_the_conduction_band_bottom_percent": {"C 2p": 48, "S 3p": 27, "N 2p": 12, "Cl 3p": 1, "Ag 4d": 1, "the rest": 11}, "shares_of_the_highest_filled_state_percent": {"S 3p": 46, "Ag 4d": 32, "Cl 3p": 16, "N 2p": 3, "C 2p": 1, "the rest": 2}, "shares_of_the_lowest_empty_state_percent": {"C 2p": 47, "S 3p": 27, "N 2p": 12, "Cl 3p": 1, "Ag 4d": 1, "the rest": 12}}, "structure": {"cell": {"a": 3.854, "b": 8.415, "c": 18.493}, "sites": [["Ag", "4a", 0.035, 0.0306, 0.1881], ["C", "4a", 0.0315, 0.0264, 0.9415], ["C", "4a", 0.2266, 0.3537, 0.6482], ["N", "4a", 0.0465, 0.8799, 0.962], ["N", "4a", 0.099, 0.2855, 0.5887], ["H", "4a", 0.1313, 0.1227, 0.974], ["H", "4a", 0.0963, 0.1645, 0.58], ["S", "4a", 0.0775, 0.74, 0.2181], ["S", "4a", 0.1583, 0.5565, 0.6422], ["Cl", "4a", 0.0245, 0.4129, 0.9048]], "relaxed_in": "r²SCAN+rVV10", "starting_structure": "a measured one from the Crystallography Open Database"}, "ground_state": {"method": "r²SCAN+rVV10", "program": "our DFT code", "energy_above_hull_meV_per_atom": 237, "magnetic_order": "none"}, "notes_on_the_results": {"notes": ["What a shell has below the lowest energy that is counted, as in the 2s bands of N, O and F, is left out, so its count can be short. That limit may run through a band here, so the marks and centres of C 2p, N 2p and H 1s may depend on it."]}, "run_times": {"this_property": ["Our DFT code, r²SCAN+rVV10 single point with density of states (40 atoms, 63 k-points, 315-point k-mesh for the density of states): 2.1 min on 16 vCPUs (AMD EPYC)."]}}